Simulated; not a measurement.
{"formula": "HfAl3", "space_group": "Pm-3m", "property": "phonon-limited electrical resistivity", "method": {"name": "Harmonic phonons and their coupling to the electrons by linear response in PBEsol, with spin–orbit coupling, and then the Boltzmann equation, whose result our own script scales to the converged plasma energy", "program": "dft", "known_error": "In our tests on 16 heavy metals it gave 0.6 to 1.3 times the measured resistivities, and typically 0.85 times."}, "notes": ["The mesh of phonons stands for a supercell 12 Å wide. The electrons' smearing of 0.4 eV, with which the phonons were calculated, can hide a weak charge-density wave. For the sums over the Fermi surface, the phonons and their coupling were interpolated onto a much denser mesh.", "The wire is a square one along an edge of the cubic cell, whose walls scatter every electron diffusely. Wires in other directions may differ: in our two tests on cubic metals, they gave up to 7% more in NiAl, and about twice as much in ReO₃.", "In our tests on 19 superconductors, which were without spin–orbit coupling, λ in PBEsol missed the value inferred from experiment by a factor of 1.4 on average.", "It's in PBEsol since we don't run r²SCAN's linear response with spin–orbit coupling."], "caution": "Some of these results are doubtful; see the notes after them.", "structure": {"cell": {"a": 4.062}, "sites": [["Hf", "1a", 0, 0, 0], ["Al", "3c", 0, 0.5, 0.5]], "relaxed_in": "r²SCAN", "starting_structure": "a calculated one from the Open Quantum Materials Database"}, "values": {"resistivity_300K_microohm_cm": 8.2, "resistivity_rise_300K_percent_per_K": 0.38, "resistivity_77K_microohm_cm": 1.0, "resistivity_of_8nm_wire_along_best_of_three_axes_300K_microohm_cm": 19, "current_weighted_mean_free_path_300K_nm": 11, "drude_lifetime_300K_fs": 12, "electronic_thermal_conductivity_by_wiedemann_franz_300K_W_per_m_K": 89, "plasma_energy_eV": 7.1, "root_mean_square_fermi_speed_1e6_m_per_s": 0.88, "states_of_both_spins_at_fermi_level_per_eV_per_atom": 0.42, "electron_phonon_coupling_lambda": 0.36, "transport_electron_phonon_coupling": 0.38, "phonon_energy_below_which_half_of_the_transport_coupling_lies_meV": 23, "phonon_energy_below_which_half_of_the_resistivity_at_77K_lies_meV": 13}, "measured": ["Measured on HfAl3 (I4/mmm): resistivity 16.8 μΩ cm (293 K)."], "ground_state": {"method": "r²SCAN", "program": "dft", "energy_above_hull_meV_per_atom": 30, "magnetic_order": "none"}, "notes_on_the_results": {"notes": ["The values aren't for the structure given, but for the one to which it relaxes again in PBEsol without spin–orbit coupling, where its volume is 0.6% smaller.", "In μΩ cm, the resistivity is 1207 times the transport coupling, λ_tr, over the square of the plasma energy in eV, times 0.93 for how fully 300 K excites the phonons, and times 0.98 for the rest: the current favours the states that scatter least, and the bands change within kT of the Fermi level. The rise with temperature and the value at 77 K are by Ziman's formula, which at 77 K lay 10 to 80% above the full Boltzmann equation in our tests.", "The mean free path isn't scaled to the converged plasma energy, and its convergence with the mesh for the Fermi surface wasn't checked. With an eighth of the points on the mesh for the Fermi surface, the resistivity comes out within 1%, and the wire's differs by under 1%. The full mesh's density of states is within 3% of the converged one. The phonons' own mesh wasn't refined. The phonons were calculated directly at none of the wavevectors that would double the primitive cell, so an instability there could be missed.", "The remaining notes are on the crystal's structure and ground state.", "The crystal lies 30 meV per atom above another structure of this formula, one from the Materials Project in space group I4/mmm."]}, "run_times": {"this_property": ["PBEsol single point (4 atoms, 128 k-points): 4 s on 4 vCPUs (AMD EPYC).", "PBEsol relaxation, 2 runs (4 atoms, 4 steps): 7 s (9×9×9 k-mesh) and 8 s (3,456 k-points) on 4 vCPUs (AMD EPYC).", "PBEsol+SOC DFPT electron–phonon coupling with its ground state, Boltzmann resistivity and Eliashberg equations (4 atoms, 9×9×9 k-mesh, 3×3×3 q-mesh, 24×24×24 fine k- and q-mesh): 3.6 min on 60 vCPUs (Intel Xeon).", "Together these used 3.6 vCPU-hours."]}}